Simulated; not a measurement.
{"material": "monolayer MoTe₂ on Cr(110)", "family": "contacts to monolayer semiconductors", "design": {"channel": "MoTe2", "contact": "Cr", "face": null}, "system": "monolayer MoTe₂ on Cr(110)", "channel": "MoTe₂", "contact": "Cr", "contact_structure": "bcc", "contact_face": "(110)", "method": "One unstrained sheet on a slab of the contact, relaxed in r²SCAN+rVV10 by our DFT code, with 0.1 eV of Gaussian smearing, from a structure that the learned potential PET-MAD had chosen and relaxed. The free sheet's HSE06 band edges, with spin–orbit shifts from r²SCAN in VASP, are placed by the electrostatic potential at the sheet's innermost atoms. The values are the cells' weighted mean.", "check_against_measurements": {"summary": "Against published spectra of 18 monolayers on clean conductors (such as those of Bruix et al.), hole barriers were 0.20 eV off (root mean square, and 0.64 at worst), and the change from one channel to another 0.13 eV off, while three monolayer transistors' electron barriers (Xing et al. and Liu et al.) were 0.16 to 0.63 eV under the calculated ones. The change from one contact to another is much less sure: in those spectra it was 0.23 eV off, no better than predicting no change (0.20), and in devices, mostly of thicker flakes that were calculated as one sheet, it was 0.34 eV off against 0.42, a gain that rests on one laboratory's series, with only 5 of 14 large calculated changes measured at half their size or more. One more measured contact gave no result, as its relaxation didn't settle. A later comparison, with one spectrum each of MoSSe, WSSe, PtTe₂, phosphorene, arsenene and PbI₂ (such as that of Sakano et al.), was worse: their hole barriers were 0.38 eV off (0.73 for phosphorene), and a change of channel 0.41 eV, against 0.73 for predicting none. Beyond those, only the dichalcogenides of Mo and W, PtSe₂, InSe and GaSe were compared. The other properties, the metallic compounds and most of the other contacts weren't.", "properties": {"electron barrier": {"bar": "missed, with an error of 0.23 eV in a change of contact in spectra, against 0.20 for predicting no change, though it met the bar in devices and, over all the spectra, for a change of channel", "least_change_taken_as_resolved": "0.45 eV"}, "hole barrier": {"bar": "missed, with an error of 0.23 eV in a change of contact in spectra, against 0.20 for predicting no change, though it met the bar in devices and, over all the spectra, for a change of channel", "least_change_taken_as_resolved": "0.45 eV"}}, "failed": {"a barrier's change between two contacts, against spectra": "an error in a change of 0.23 eV, against a bar of 0.40 and 0.20 for predicting no change, though it beat that against devices"}}, "limits": "This is an ideal, clean and static contact to an undoped sheet, unlike a metal that is evaporated straight onto one. The free sheet's edges are moved rigidly, which leaves out the contact's screening of the gap and the mixing of their states. Barriers read from transistors can be far lower. Only Fe, Co and Ni have spin, and no charge density wave is looked for. The sheet can shift one thin slab's work function by up to about 0.3 eV.", "caution": "Some of these results are doubtful; see the notes after them.", "definitions": "The electron barrier is the sheet's conduction edge less the Fermi level, and the hole barrier the Fermi level less its valence edge. The spacing is between the two facing planes of atoms. The work of separation parts the two without letting either relax.", "free_sheet": {"lattice_A": [3.539, 3.539], "ionisation_energy_eV": 5.079, "electron_affinity_eV": 3.703}, "values": {"electron_barrier_eV": 0.718, "hole_barrier_eV": 0.658, "work_function_of_slab_underside_eV": 4.916, "vacuum_level_change_on_adding_sheet_eV": -0.584, "rigid_work_of_separation_J_per_m2": 1.654, "spacing_between_outer_planes_A": 2.459}, "cells": [{"contact_thickness": "5 planes", "contact_strains": [0.0236, 0.0029], "area_A2": 86.76, "weight": 0.5, "values": {"electron_barrier_eV": 0.718, "hole_barrier_eV": 0.658, "work_function_of_slab_underside_eV": 4.898, "vacuum_level_change_on_adding_sheet_eV": -0.567, "rigid_work_of_separation_J_per_m2": 1.662, "spacing_between_outer_planes_A": 2.457}, "largest_force_eV_per_A": 0.032, "structure_from_learned_potential": {"cell_A": [[-1.769, 9.194, 0.0], [-8.847, -3.065, 0.0], [0.0, 0.0, 27.875]], "symbols": ["Mo", "Te", "Te", "Mo", "Te", "Te", "Mo", "Te", "Te", "Mo", "Te", "Te", "Mo", "Te", "Te", "Mo", "Te", "Te", "Mo", "Te", "Te", "Mo", "Te", "Te", "Cr", "Cr", "Cr", "Cr", "Cr", "Cr", "Cr", "Cr", "Cr", "Cr", "Cr", "Cr", "Cr", "Cr", "Cr", "Cr", "Cr", "Cr", "Cr", "Cr", "Cr", "Cr", "Cr", "Cr", "Cr", "Cr", "Cr", "Cr", "Cr", "Cr", "Cr", "Cr", "Cr", "Cr", "Cr", "Cr", "Cr", "Cr", "Cr", "Cr", "Cr", "Cr", "Cr", "Cr", "Cr", "Cr", "Cr", "Cr", "Cr", "Cr", "Cr", "Cr", "Cr", "Cr", "Cr", "Cr", "Cr", "Cr", "Cr", "Cr", "Cr", "Cr", "Cr", "Cr", "Cr", "Cr", "Cr", "Cr", "Cr", "Cr", "Cr", "Cr", "Cr", "Cr", "Cr"], "positions_A": [[-17.585, 6.14, 19.084], [-17.586, 8.194, 20.853], [-17.521, 8.176, 17.234], [-19.305, 9.237, 19.016], [-19.31, 11.253, 20.808], [-19.32, 11.261, 17.051], [-13.984, 6.151, 19.109], [-14.02, 8.218, 20.875], [-14.024, 8.211, 17.339], [-15.817, 9.255, 19.114], [-15.776, 11.311, 20.853], [-15.749, 11.272, 17.222], [-17.556, 12.256, 19.03], [-17.558, 14.304, 20.837], [-17.54, 14.349, 17.274], [-10.465, 6.149, 19.04], [-10.472, 8.16, 20.869], [-10.484, 8.19, 17.194], [-12.214, 9.217, 19.095], [-12.219, 11.285, 20.828], [-12.244, 11.255, 17.217], [-13.997, 12.324, 19.066], [-13.972, 14.339, 20.869], [-14.017, 14.356, 17.19], [-3.168, 6.742, 14.809], [-2.113, 4.499, 14.773], [-1.073, 2.245, 14.788], [0.022, -0.013, 14.854], [-5.668, 6.545, 14.806], [-4.603, 4.294, 14.788], [-3.536, 2.042, 14.81], [-2.488, -0.194, 14.782], [-8.114, 6.349, 14.758], [-7.098, 4.098, 14.804], [-6.021, 1.838, 14.794], [-4.955, -0.414, 14.79], [-9.545, 3.863, 14.778], [-8.5, 1.642, 14.808], [-7.428, -0.625, 14.794], [-2.477, 7.968, 12.866], [-1.416, 5.721, 12.866], [-9.201, 0.409, 12.866], [-8.139, -1.839, 12.866], [-4.954, 7.764, 12.866], [-3.893, 5.516, 12.866], [-2.831, 3.269, 12.866], [-1.769, 1.022, 12.866], [-5.662, -1.634, 12.866], [-6.37, 5.312, 12.866], [-5.308, 3.065, 12.866], [-4.246, 0.817, 12.866], [-8.847, 5.108, 12.866], [-7.785, 2.86, 12.866], [-6.724, 0.613, 12.866], [0.0, 0.0, 10.855], [-9.555, 3.882, 10.855], [-8.493, 1.634, 10.855], [-7.432, -0.613, 10.855], [-2.477, -0.204, 10.855], [-3.185, 6.742, 10.855], [-2.123, 4.495, 10.855], [-1.062, 2.247, 10.855], [-4.954, -0.409, 10.855], [-5.662, 6.538, 10.855], [-4.6, 4.291, 10.855], [-3.539, 2.043, 10.855], [-8.139, 6.334, 10.855], [-7.078, 4.086, 10.855], [-6.016, 1.839, 10.855], [-8.139, -1.839, 8.868], [-8.847, 5.108, 8.868], [-7.785, 2.86, 8.868], [-6.724, 0.613, 8.868], [-1.769, 1.022, 8.868], [-2.477, 7.968, 8.868], [-1.416, 5.721, 8.868], [-9.201, 0.409, 8.868], [-4.246, 0.817, 8.868], [-4.954, 7.764, 8.868], [-3.893, 5.516, 8.868], [-2.831, 3.269, 8.868], [-5.662, -1.634, 8.868], [-6.37, 5.312, 8.868], [-5.308, 3.065, 8.868], [-7.432, -0.613, 7.0], [-8.139, 6.334, 7.0], [-7.078, 4.086, 7.0], [-6.016, 1.839, 7.0], [-1.062, 2.247, 7.0], [0.0, 0.0, 7.0], [-9.555, 3.882, 7.0], [-8.493, 1.634, 7.0], [-3.539, 2.043, 7.0], [-2.477, -0.204, 7.0], [-3.185, 6.742, 7.0], [-2.123, 4.495, 7.0], [-4.954, -0.409, 7.0], [-5.662, 6.538, 7.0], [-4.6, 4.291, 7.0]]}, "structure_after_dft": {"cell_A": [[-1.769, 9.194, 0.0], [-8.847, -3.065, 0.0], [0.0, 0.0, 27.875]], "symbols": ["Mo", "Te", "Te", "Mo", "Te", "Te", "Mo", "Te", "Te", "Mo", "Te", "Te", "Mo", "Te", "Te", "Mo", "Te", "Te", "Mo", "Te", "Te", "Mo", "Te", "Te", "Cr", "Cr", "Cr", "Cr", "Cr", "Cr", "Cr", "Cr", "Cr", "Cr", "Cr", "Cr", "Cr", "Cr", "Cr", "Cr", "Cr", "Cr", "Cr", "Cr", "Cr", "Cr", "Cr", "Cr", "Cr", "Cr", "Cr", "Cr", "Cr", "Cr", "Cr", "Cr", "Cr", "Cr", "Cr", "Cr", "Cr", "Cr", "Cr", "Cr", "Cr", "Cr", "Cr", "Cr", "Cr", "Cr", "Cr", "Cr", "Cr", "Cr", "Cr", "Cr", "Cr", "Cr", "Cr", "Cr", "Cr", "Cr", "Cr", "Cr", "Cr", "Cr", "Cr", "Cr", "Cr", "Cr", "Cr", "Cr", "Cr", "Cr", "Cr", "Cr", "Cr", "Cr", "Cr"], "positions_A": [[-17.566, 6.15, 19.062], [-17.582, 8.188, 20.849], [-17.494, 8.171, 17.222], [-19.28, 9.226, 18.98], [-19.295, 11.241, 20.792], [-19.291, 11.251, 17.071], [-14.01, 6.151, 19.081], [-14.01, 8.205, 20.874], [-14.035, 8.206, 17.306], [-15.808, 9.236, 19.109], [-15.771, 11.298, 20.846], [-15.737, 11.225, 17.225], [-17.537, 12.24, 19.001], [-17.561, 14.29, 20.825], [-17.536, 14.347, 17.245], [-10.434, 6.126, 19.01], [-10.472, 8.156, 20.833], [-10.472, 8.195, 17.234], [-12.228, 9.22, 19.065], [-12.211, 11.285, 20.807], [-12.245, 11.233, 17.198], [-14.0, 12.295, 19.039], [-13.978, 14.334, 20.831], [-14.025, 14.34, 17.234], [-3.171, 6.776, 14.775], [-2.095, 4.54, 14.742], [-1.06, 2.248, 14.776], [-0.008, -0.004, 14.808], [-5.666, 6.538, 14.753], [-4.59, 4.317, 14.764], [-3.512, 2.04, 14.753], [-2.471, -0.21, 14.782], [-8.159, 6.306, 14.727], [-7.081, 4.087, 14.747], [-6.029, 1.826, 14.764], [-4.977, -0.456, 14.749], [-9.55, 3.9, 14.738], [-8.494, 1.636, 14.749], [-7.454, -0.65, 14.768], [-2.477, 7.968, 12.858], [-1.416, 5.721, 12.858], [-9.201, 0.409, 12.858], [-8.139, -1.839, 12.858], [-4.954, 7.764, 12.858], [-3.893, 5.516, 12.858], [-2.831, 3.269, 12.858], [-1.769, 1.022, 12.858], [-5.662, -1.634, 12.858], [-6.37, 5.312, 12.858], [-5.308, 3.065, 12.858], [-4.246, 0.817, 12.858], [-8.847, 5.108, 12.858], [-7.785, 2.86, 12.858], [-6.724, 0.613, 12.858], [0.0, 0.0, 10.877], [-9.555, 3.882, 10.877], [-8.493, 1.634, 10.877], [-7.432, -0.613, 10.877], [-2.477, -0.204, 10.877], [-3.185, 6.742, 10.877], [-2.123, 4.495, 10.877], [-1.062, 2.247, 10.877], [-4.954, -0.409, 10.877], [-5.662, 6.538, 10.877], [-4.6, 4.291, 10.877], [-3.539, 2.043, 10.877], [-8.139, 6.334, 10.877], [-7.078, 4.086, 10.877], [-6.016, 1.839, 10.877], [-8.139, -1.839, 8.888], [-8.847, 5.108, 8.888], [-7.785, 2.86, 8.888], [-6.724, 0.613, 8.888], [-1.769, 1.022, 8.888], [-2.477, 7.968, 8.888], [-1.416, 5.721, 8.888], [-9.201, 0.409, 8.888], [-4.246, 0.817, 8.888], [-4.954, 7.764, 8.888], [-3.893, 5.516, 8.888], [-2.831, 3.269, 8.888], [-5.662, -1.634, 8.888], [-6.37, 5.312, 8.888], [-5.308, 3.065, 8.888], [-7.432, -0.613, 7.019], [-8.139, 6.334, 7.019], [-7.078, 4.086, 7.019], [-6.016, 1.839, 7.019], [-1.062, 2.247, 7.019], [0.0, 0.0, 7.019], [-9.555, 3.882, 7.019], [-8.493, 1.634, 7.019], [-3.539, 2.043, 7.019], [-2.477, -0.204, 7.019], [-3.185, 6.742, 7.019], [-2.123, 4.495, 7.019], [-4.954, -0.409, 7.019], [-5.662, 6.538, 7.019], [-4.6, 4.291, 7.019]]}}, {"contact_thickness": "6 planes", "contact_strains": [0.0236, 0.0029], "area_A2": 86.76, "weight": 0.5, "values": {"electron_barrier_eV": 0.718, "hole_barrier_eV": 0.658, "work_function_of_slab_underside_eV": 4.935, "vacuum_level_change_on_adding_sheet_eV": -0.6, "rigid_work_of_separation_J_per_m2": 1.645, "spacing_between_outer_planes_A": 2.46}, "largest_force_eV_per_A": 0.025, "structure_from_learned_potential": {"cell_A": [[-1.769, 9.194, 0.0], [-8.847, -3.065, 0.0], [0.0, 0.0, 29.863]], "symbols": ["Mo", "Te", "Te", "Mo", "Te", "Te", "Mo", "Te", "Te", "Mo", "Te", "Te", "Mo", "Te", "Te", "Mo", "Te", "Te", "Mo", "Te", "Te", "Mo", "Te", "Te", "Cr", "Cr", "Cr", "Cr", "Cr", "Cr", "Cr", "Cr", "Cr", "Cr", "Cr", "Cr", "Cr", "Cr", "Cr", "Cr", "Cr", "Cr", "Cr", "Cr", "Cr", "Cr", "Cr", "Cr", "Cr", "Cr", "Cr", "Cr", "Cr", "Cr", "Cr", "Cr", "Cr", "Cr", "Cr", "Cr", "Cr", "Cr", "Cr", "Cr", "Cr", "Cr", "Cr", "Cr", "Cr", "Cr", "Cr", "Cr", "Cr", "Cr", "Cr", "Cr", "Cr", "Cr", "Cr", "Cr", "Cr", "Cr", "Cr", "Cr", "Cr", "Cr", "Cr", "Cr", "Cr", "Cr", "Cr", "Cr", "Cr", "Cr", "Cr", "Cr", "Cr", "Cr", "Cr", "Cr", "Cr", "Cr", "Cr", "Cr", "Cr", "Cr", "Cr", "Cr", "Cr", "Cr", "Cr", "Cr", "Cr", "Cr"], "positions_A": [[-17.606, 6.134, 21.069], [-17.605, 8.185, 22.841], [-17.544, 8.168, 19.215], [-19.321, 9.229, 21.004], [-19.329, 11.245, 22.797], [-19.339, 11.254, 19.04], [-14.003, 6.146, 21.094], [-14.043, 8.21, 22.863], [-14.045, 8.204, 19.324], [-15.84, 9.245, 21.098], [-15.799, 11.3, 22.84], [-15.769, 11.263, 19.207], [-17.576, 12.246, 21.016], [-17.577, 14.298, 22.821], [-17.559, 14.341, 19.26], [-10.484, 6.141, 21.029], [-10.49, 8.153, 22.857], [-10.506, 8.181, 19.183], [-12.236, 9.205, 21.084], [-12.239, 11.275, 22.815], [-12.264, 11.244, 19.212], [-14.02, 12.315, 21.054], [-13.993, 14.331, 22.856], [-14.035, 14.348, 19.181], [-3.168, 6.742, 16.796], [-2.112, 4.502, 16.762], [-1.073, 2.247, 16.773], [0.02, -0.012, 16.836], [-5.671, 6.544, 16.793], [-4.603, 4.293, 16.775], [-3.536, 2.042, 16.795], [-2.488, -0.195, 16.769], [-8.117, 6.346, 16.748], [-7.099, 4.098, 16.791], [-6.021, 1.839, 16.779], [-4.956, -0.417, 16.776], [-9.547, 3.864, 16.764], [-8.501, 1.642, 16.795], [-7.427, -0.626, 16.784], [-2.477, 7.968, 14.856], [-1.416, 5.721, 14.856], [-9.201, 0.409, 14.856], [-8.139, -1.839, 14.856], [-4.954, 7.764, 14.856], [-3.893, 5.516, 14.856], [-2.831, 3.269, 14.856], [-1.769, 1.022, 14.856], [-5.662, -1.634, 14.856], [-6.37, 5.312, 14.856], [-5.308, 3.065, 14.856], [-4.246, 0.817, 14.856], [-8.847, 5.108, 14.856], [-7.785, 2.86, 14.856], [-6.724, 0.613, 14.856], [0.0, 0.0, 12.844], [-9.555, 3.882, 12.844], [-8.493, 1.634, 12.844], [-7.432, -0.613, 12.844], [-2.477, -0.204, 12.844], [-3.185, 6.742, 12.844], [-2.123, 4.495, 12.844], [-1.062, 2.247, 12.844], [-4.954, -0.409, 12.844], [-5.662, 6.538, 12.844], [-4.6, 4.291, 12.844], [-3.539, 2.043, 12.844], [-8.139, 6.334, 12.844], [-7.078, 4.086, 12.844], [-6.016, 1.839, 12.844], [-8.139, -1.839, 10.857], [-8.847, 5.108, 10.857], [-7.785, 2.86, 10.857], [-6.724, 0.613, 10.857], [-1.769, 1.022, 10.857], [-2.477, 7.968, 10.857], [-1.416, 5.721, 10.857], [-9.201, 0.409, 10.857], [-4.246, 0.817, 10.857], [-4.954, 7.764, 10.857], [-3.893, 5.516, 10.857], [-2.831, 3.269, 10.857], [-5.662, -1.634, 10.857], [-6.37, 5.312, 10.857], [-5.308, 3.065, 10.857], [-7.432, -0.613, 8.865], [-8.139, 6.334, 8.865], [-7.078, 4.086, 8.865], [-6.016, 1.839, 8.865], [-1.062, 2.247, 8.865], [0.0, 0.0, 8.865], [-9.555, 3.882, 8.865], [-8.493, 1.634, 8.865], [-3.539, 2.043, 8.865], [-2.477, -0.204, 8.865], [-3.185, 6.742, 8.865], [-2.123, 4.495, 8.865], [-4.954, -0.409, 8.865], [-5.662, 6.538, 8.865], [-4.6, 4.291, 8.865], [-6.724, 0.613, 7.0], [-5.662, -1.634, 7.0], [-6.37, 5.312, 7.0], [-5.308, 3.065, 7.0], [-9.201, 0.409, 7.0], [-8.139, -1.839, 7.0], [-8.847, 5.108, 7.0], [-7.785, 2.86, 7.0], [-2.831, 3.269, 7.0], [-1.769, 1.022, 7.0], [-2.477, 7.968, 7.0], [-1.416, 5.721, 7.0], [-4.246, 0.817, 7.0], [-4.954, 7.764, 7.0], [-3.893, 5.516, 7.0]]}, "structure_after_dft": {"cell_A": [[-1.769, 9.194, 0.0], [-8.847, -3.065, 0.0], [0.0, 0.0, 29.863]], "symbols": ["Mo", "Te", "Te", "Mo", "Te", "Te", "Mo", "Te", "Te", "Mo", "Te", "Te", "Mo", "Te", "Te", "Mo", "Te", "Te", "Mo", "Te", "Te", "Mo", "Te", "Te", "Cr", "Cr", "Cr", "Cr", "Cr", "Cr", "Cr", "Cr", "Cr", "Cr", "Cr", "Cr", "Cr", "Cr", "Cr", "Cr", "Cr", "Cr", "Cr", "Cr", "Cr", "Cr", "Cr", "Cr", "Cr", "Cr", "Cr", "Cr", "Cr", "Cr", "Cr", "Cr", "Cr", "Cr", "Cr", "Cr", "Cr", "Cr", "Cr", "Cr", "Cr", "Cr", "Cr", "Cr", "Cr", "Cr", "Cr", "Cr", "Cr", "Cr", "Cr", "Cr", "Cr", "Cr", "Cr", "Cr", "Cr", "Cr", "Cr", "Cr", "Cr", "Cr", "Cr", "Cr", "Cr", "Cr", "Cr", "Cr", "Cr", "Cr", "Cr", "Cr", "Cr", "Cr", "Cr", "Cr", "Cr", "Cr", "Cr", "Cr", "Cr", "Cr", "Cr", "Cr", "Cr", "Cr", "Cr", "Cr", "Cr", "Cr"], "positions_A": [[-17.594, 6.146, 21.049], [-17.607, 8.18, 22.84], [-17.522, 8.164, 19.204], [-19.299, 9.218, 20.972], [-19.322, 11.235, 22.78], [-19.32, 11.244, 19.057], [-14.034, 6.144, 21.071], [-14.042, 8.199, 22.863], [-14.06, 8.2, 19.297], [-15.84, 9.231, 21.095], [-15.8, 11.29, 22.837], [-15.762, 11.22, 19.208], [-17.561, 12.229, 20.988], [-17.589, 14.283, 22.81], [-17.56, 14.34, 19.234], [-10.464, 6.123, 21.0], [-10.497, 8.151, 22.825], [-10.503, 8.19, 19.222], [-12.256, 9.211, 21.059], [-12.238, 11.28, 22.796], [-12.271, 11.226, 19.197], [-14.033, 12.289, 21.032], [-14.004, 14.328, 22.823], [-14.052, 14.333, 19.223], [-3.169, 6.779, 16.761], [-2.091, 4.543, 16.732], [-1.057, 2.246, 16.758], [-0.004, -0.005, 16.786], [-5.666, 6.54, 16.737], [-4.59, 4.315, 16.749], [-3.516, 2.041, 16.741], [-2.47, -0.209, 16.764], [-8.159, 6.306, 16.716], [-7.085, 4.09, 16.733], [-6.027, 1.825, 16.748], [-4.977, -0.459, 16.737], [-9.548, 3.903, 16.724], [-8.496, 1.637, 16.735], [-7.456, -0.65, 16.756], [-2.477, 7.968, 14.835], [-1.416, 5.721, 14.835], [-9.201, 0.409, 14.835], [-8.139, -1.839, 14.835], [-4.954, 7.764, 14.835], [-3.893, 5.516, 14.835], [-2.831, 3.269, 14.835], [-1.769, 1.022, 14.835], [-5.662, -1.634, 14.835], [-6.37, 5.312, 14.835], [-5.308, 3.065, 14.835], [-4.246, 0.817, 14.835], [-8.847, 5.108, 14.835], [-7.785, 2.86, 14.835], [-6.724, 0.613, 14.835], [0.0, 0.0, 12.853], [-9.555, 3.882, 12.853], [-8.493, 1.634, 12.853], [-7.432, -0.613, 12.853], [-2.477, -0.204, 12.853], [-3.185, 6.742, 12.853], [-2.123, 4.495, 12.853], [-1.062, 2.247, 12.853], [-4.954, -0.409, 12.853], [-5.662, 6.538, 12.853], [-4.6, 4.291, 12.853], [-3.539, 2.043, 12.853], [-8.139, 6.334, 12.853], [-7.078, 4.086, 12.853], [-6.016, 1.839, 12.853], [-8.139, -1.839, 10.879], [-8.847, 5.108, 10.879], [-7.785, 2.86, 10.879], [-6.724, 0.613, 10.879], [-1.769, 1.022, 10.879], [-2.477, 7.968, 10.879], [-1.416, 5.721, 10.879], [-9.201, 0.409, 10.879], [-4.246, 0.817, 10.879], [-4.954, 7.764, 10.879], [-3.893, 5.516, 10.879], [-2.831, 3.269, 10.879], [-5.662, -1.634, 10.879], [-6.37, 5.312, 10.879], [-5.308, 3.065, 10.879], [-7.432, -0.613, 8.89], [-8.139, 6.334, 8.89], [-7.078, 4.086, 8.89], [-6.016, 1.839, 8.89], [-1.062, 2.247, 8.89], [0.0, 0.0, 8.89], [-9.555, 3.882, 8.89], [-8.493, 1.634, 8.89], [-3.539, 2.043, 8.89], [-2.477, -0.204, 8.89], [-3.185, 6.742, 8.89], [-2.123, 4.495, 8.89], [-4.954, -0.409, 8.89], [-5.662, 6.538, 8.89], [-4.6, 4.291, 8.89], [-6.724, 0.613, 7.019], [-5.662, -1.634, 7.019], [-6.37, 5.312, 7.019], [-5.308, 3.065, 7.019], [-9.201, 0.409, 7.019], [-8.139, -1.839, 7.019], [-8.847, 5.108, 7.019], [-7.785, 2.86, 7.019], [-2.831, 3.269, 7.019], [-1.769, 1.022, 7.019], [-2.477, 7.968, 7.019], [-1.416, 5.721, 7.019], [-4.246, 0.817, 7.019], [-4.954, 7.764, 7.019], [-3.893, 5.516, 7.019]]}}], "notes_on_the_results": {"notes": ["the sheet is chemically bound, by over 1 J/m², so mixed states may lie in its gap, and the barriers only say where the free sheet's edges would lie"]}, "run_times": ["starting structure from the learned potential PET-MAD, 2 runs (99 to 114 atoms): 54 to 64 s each on 16 vCPUs (AMD EPYC).", "r²SCAN+rVV10 relaxation in our DFT code, 2 runs (99 to 114 atoms): 411 to 471 s each on 60 vCPUs (AMD EPYC).", "r²SCAN+rVV10 single point in our DFT code, 2 runs (99 to 114 atoms): 350 to 430 s each on 60 vCPUs (AMD EPYC).", "r²SCAN+rVV10 single points on the whole and its two parts in our DFT code, 2 runs (99 to 114 atoms): 166 to 316 s each on 60 vCPUs (AMD EPYC)."]}